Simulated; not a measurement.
{"formula": "NiPtSi2", "space_group": "P2_1/m", "property": "core-level shift in X-ray photoemission", "of": {"line": "Ni 2p", "reference": "NiAl, in space group 221"}, "method": {"name": "r²SCAN without spin–orbit coupling, with a core electron lifted to the Fermi level on one atom in a supercell of 32 atoms, and the valence electrons relaxed (ΔSCF). Our own script subtracts the reference crystal's result", "program": "VASP 6.6.1", "known_error": "In our tests on 43 lines of metals it missed the measured shifts by 0.3 eV on average, and Pd's and Pt's in intermetallics were about 0.6 too high."}, "notes": ["A positive shift is a higher binding energy than the reference's. The initial-state part is from the level's depth in the ground state, and the screening part is positive where the hole is screened less well than in the reference. Satellites, vibrations and surfaces are left out.", "The level's depth is from the crystal's own cell, and the screening part from two runs of the supercell with the same settings, with the hole and without. There the hole's atom is a species of its own, and the others may have softer PAW files.", "The reference was calculated at its measured structure."], "values": {"binding_energy_from_the_fermi_level_eV": 853.36, "binding_energy_shift_eV": 0.56, "initial_state_part_eV": 0.65, "screening_part_eV": -0.09, "counted_from": "the Fermi level", "reference_counted_from": "the Fermi level"}, "structure": {"cell": {"a": 5.298, "b": 3.489, "c": 5.858, "beta": 90.32}, "sites": [["Ni", "2e", 0.0045, 0.25, 0.3078], ["Pt", "2e", 0.5011, 0.25, 0.1994], ["Si", "2e", 0.1608, 0.25, 0.918], ["Si", "2e", 0.7023, 0.25, 0.5812]], "relaxed_in": "r²SCAN", "starting_structure": "an ordered model of a disordered alloy, made by putting other elements into a structure from the Materials Project or the Crystallography Open Database and relaxing it with the learned potential PET-OMat"}, "ground_state": {"method": "r²SCAN", "program": "our DFT code", "energy_above_hull_meV_per_atom": 0, "magnetic_order": "none"}, "run_times": {"this_property": ["VASP, r²SCAN ground state with its core levels, 2 runs: 33 s (2 atoms, 8,788 k-points) and 3.4 min (8 atoms, 784 k-points) on 16 vCPUs.", "VASP, r²SCAN ΔSCF core-level binding energy from a ground state and a core-hole run, 2 runs (32 atoms): 3.7 min (4×4×4 k-mesh) and 9.2 min (60 k-points) on 16 vCPUs (AMD EPYC).", "Together these used 4.5 vCPU-hours.", "Its runs, timed or not, include those on its reference."]}}